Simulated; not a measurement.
{"series": "The Σ27 (115)[1-10] symmetric tilt boundary in rock salt crystals", "what_changes": "the crystal", "about": "These values are gathered from the members' own records, and the series may have further members that aren't given here. A pair of members is compared in the methods that have both. The methods disagree on it if two put it in opposite orders, each by more than any stated margin, and it's otherwise too close to tell if one is within that margin. Signs are counted likewise. A percentage is null where the mean size is within the margin. Agreement between methods doesn't show that they're right.", "quantities": [{"quantity": "the boundary's energy, in J/m²", "methods_and_checks": [{"for": ["HfN", "TiC"], "about": "DFT at 0 K in the DFT code, on the lowest form that a search with potentials found, but for any that was set aside. r²SCAN relaxed it, and PBEsol and RPBE are single points, scaled to their own bulk volumes. The boundary has the crystal's own composition. The parted faces keep the boundary's repeat, with no larger reconstruction, and may keep part of the boundary. A larger repeat or a further search may find a weaker cut. Our energies of conducting compounds' boundaries have no lab check, as we found no usable measurement."}, {"for": ["MgO"], "about": "DFT at 0 K in the DFT code, on the lowest form that a search with potentials found, but for any that was set aside. r²SCAN relaxed it, and HSE06 and PBEsol are single points, scaled to their own bulk volumes. The boundary has the crystal's own composition. The parted faces keep the boundary's repeat, or a small multiple of it, with no larger reconstruction, and may keep part of the boundary. A larger repeat or a further search may find a weaker cut. Too few measurements could be compared to pass or fail our energies of oxides' boundaries. The mean error of r²SCAN was 0.83 J/m² for 2 loosely measured polycrystals, MgO and Al₂O₃ (45% of their size). Two or three ordered boundaries stood for each."}, {"for": ["TaC", "TiN"], "about": "DFT at 0 K in the DFT code, on the lowest form that a search with potentials found, but for any that was set aside. r²SCAN relaxed it, and PBEsol and RPBE are single points, scaled to their own bulk volumes. The boundary has the crystal's own composition. The parted faces keep the boundary's repeat, or a small multiple of it, with no larger reconstruction, and may keep part of the boundary. A larger repeat or a further search may find a weaker cut. Our energies of conducting compounds' boundaries have no lab check, as we found no usable measurement."}], "members": [{"member": "HfN", "r²SCAN": 1.75, "PBEsol": 2.155, "RPBE": 1.593}, {"member": "MgO", "r²SCAN": 2.255, "HSE06": 2.126, "PBEsol": 2.131}, {"member": "TaC", "r²SCAN": 2.093, "PBEsol": 2.135, "RPBE": 1.85}, {"member": "TiC", "r²SCAN": 1.878, "PBEsol": 1.884, "RPBE": 1.568}, {"member": "TiN", "r²SCAN": 2.491, "PBEsol": 2.642, "RPBE": 1.95}], "agreement": {"margin": 0.02, "all methods": {"on_each_member's_sign": {"agree": 5, "disagree": 0}, "on_each_pair's_order": {"agree": 6, "disagree": 2, "too_close_to_tell": 2}}, "PBEsol against r²SCAN": {"on_each_member's_sign": {"agree": 5, "disagree": 0}, "on_each_pair's_order": {"agree": 6, "disagree": 2, "too_close_to_tell": 2}, "mean_difference": 0.096, "mean_absolute_difference_as_percent_of_the_mean_size": 7.0, "mean_absolute_difference_in_changes_between_members_as_percent_of_their_mean_size": 64.7}, "RPBE against r²SCAN": {"on_each_member's_sign": {"agree": 4, "disagree": 0}, "on_each_pair's_order": {"agree": 5, "disagree": 1}, "mean_difference": -0.313, "mean_absolute_difference_as_percent_of_the_mean_size": 15.2, "mean_absolute_difference_in_changes_between_members_as_percent_of_their_mean_size": 50.0}}}, {"quantity": "the work of separation, in J/m²", "methods_and_checks": [{"for": ["HfN", "TiC"], "about": "DFT at 0 K in the DFT code, on the lowest form that a search with potentials found, but for any that was set aside. r²SCAN relaxed it, and PBEsol and RPBE are single points, scaled to their own bulk volumes. The boundary has the crystal's own composition. The parted faces keep the boundary's repeat, with no larger reconstruction, and may keep part of the boundary. A larger repeat or a further search may find a weaker cut. Our energies of conducting compounds' boundaries have no lab check, as we found no usable measurement."}, {"for": ["MgO"], "about": "DFT at 0 K in the DFT code, on the lowest form that a search with potentials found, but for any that was set aside. r²SCAN relaxed it, and HSE06 and PBEsol are single points, scaled to their own bulk volumes. The boundary has the crystal's own composition. The parted faces keep the boundary's repeat, or a small multiple of it, with no larger reconstruction, and may keep part of the boundary. A larger repeat or a further search may find a weaker cut. Too few measurements could be compared to pass or fail our energies of oxides' boundaries. The mean error of r²SCAN was 0.83 J/m² for 2 loosely measured polycrystals, MgO and Al₂O₃ (45% of their size). Two or three ordered boundaries stood for each."}, {"for": ["TaC", "TiN"], "about": "DFT at 0 K in the DFT code, on the lowest form that a search with potentials found, but for any that was set aside. r²SCAN relaxed it, and PBEsol and RPBE are single points, scaled to their own bulk volumes. The boundary has the crystal's own composition. The parted faces keep the boundary's repeat, or a small multiple of it, with no larger reconstruction, and may keep part of the boundary. A larger repeat or a further search may find a weaker cut. Our energies of conducting compounds' boundaries have no lab check, as we found no usable measurement."}], "members": [{"member": "HfN", "r²SCAN": 2.32, "PBEsol": 2.28, "RPBE": 1.63}, {"member": "MgO", "r²SCAN": 1.24, "HSE06": 1.11, "PBEsol": 1.15}, {"member": "TaC", "r²SCAN": 2.68, "PBEsol": 2.97, "RPBE": 2.13}, {"member": "TiC", "r²SCAN": 3.11, "PBEsol": 3.32, "RPBE": 2.46}, {"member": "TiN", "r²SCAN": 1.66, "PBEsol": 1.64, "RPBE": 1.13}], "agreement": {"margin": 0.04, "all methods": {"on_each_member's_sign": {"agree": 5, "disagree": 0}, "on_each_pair's_order": {"agree": 10, "disagree": 0}}, "PBEsol against r²SCAN": {"on_each_member's_sign": {"agree": 5, "disagree": 0}, "on_each_pair's_order": {"agree": 10, "disagree": 0}, "mean_difference": 0.07, "mean_absolute_difference_as_percent_of_the_mean_size": 5.9, "mean_absolute_difference_in_changes_between_members_as_percent_of_their_mean_size": 21.2}, "RPBE against r²SCAN": {"on_each_member's_sign": {"agree": 4, "disagree": 0}, "on_each_pair's_order": {"agree": 6, "disagree": 0}, "mean_difference": -0.605, "mean_absolute_difference_as_percent_of_the_mean_size": 24.8, "mean_absolute_difference_in_changes_between_members_as_percent_of_their_mean_size": 12.3}}}, {"quantity": "the excess volume, in Å³/Å²", "methods_and_checks": [{"for": ["HfN", "TiC"], "about": "DFT at 0 K in the DFT code, on the lowest form that a search with potentials found, but for any that was set aside. r²SCAN relaxed it, and PBEsol and RPBE are single points, scaled to their own bulk volumes. The boundary has the crystal's own composition. The parted faces keep the boundary's repeat, with no larger reconstruction, and may keep part of the boundary. A larger repeat or a further search may find a weaker cut. Our energies of conducting compounds' boundaries have no lab check, as we found no usable measurement."}, {"for": ["MgO"], "about": "DFT at 0 K in the DFT code, on the lowest form that a search with potentials found, but for any that was set aside. r²SCAN relaxed it, and HSE06 and PBEsol are single points, scaled to their own bulk volumes. The boundary has the crystal's own composition. The parted faces keep the boundary's repeat, or a small multiple of it, with no larger reconstruction, and may keep part of the boundary. A larger repeat or a further search may find a weaker cut. Too few measurements could be compared to pass or fail our energies of oxides' boundaries. The mean error of r²SCAN was 0.83 J/m² for 2 loosely measured polycrystals, MgO and Al₂O₃ (45% of their size). Two or three ordered boundaries stood for each."}, {"for": ["TaC", "TiN"], "about": "DFT at 0 K in the DFT code, on the lowest form that a search with potentials found, but for any that was set aside. r²SCAN relaxed it, and PBEsol and RPBE are single points, scaled to their own bulk volumes. The boundary has the crystal's own composition. The parted faces keep the boundary's repeat, or a small multiple of it, with no larger reconstruction, and may keep part of the boundary. A larger repeat or a further search may find a weaker cut. Our energies of conducting compounds' boundaries have no lab check, as we found no usable measurement."}], "members": [{"member": "HfN", "r²SCAN": 0.69}, {"member": "MgO", "r²SCAN": 1.39}, {"member": "TaC", "r²SCAN": 0.52}, {"member": "TiC", "r²SCAN": 0.41}, {"member": "TiN"}]}]}